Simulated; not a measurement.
{"formula": "ZnSiO3", "space_group": "C2/c", "property": "surface energy and band edges", "of": {"face": "(1 0 0)", "terminations": ["half a plane of Zn, with 2 O at 1.11 Å beneath it as cut", "half a plane of Zn, with 2 O at 1.11 Å beneath it as cut"]}, "method": {"name": "r²SCAN on a slab, with HSE06 for the band edges that are marked so", "program": "dft", "known_error": "In our tests on ten faces, ionisation energies were on average 0.4 eV off in HSE06 and 0.8 in r²SCAN, and up to 1.1 and 1.7 too low (MgO), and seven faces' affinities 0.3 and 0.4 eV off on average, and up to 0.9 and 1.2; the surface energy is untested."}, "notes": ["The band edges are the crystal's own, and leave out the face's states in the gap, which either side may hold.", "The cut leaves half of one plane on each side, and a face that ends in a whole plane can have very different values.", "The cut breaks 20.5 Zn–O (1.91 to 2.35 Å) bonds per nm², for the two new faces together.", "The slab's two sides end in the same planes, but their atoms may lie differently, so its energy and stress are their means, and any pair of numbers has one for each.", "The slab is bare and stoichiometric. A learned potential (PET-OMat) chose its cut and starting positions, from which r²SCAN relaxed it, with its middle held. A reconstruction may have been missed.", "The remaining notes are on the crystal's structure and ground state.", "The measured crystal that matches it was made under high pressure, and may be only metastable at normal pressure.", "The gap in r²SCAN is typically 20 to 30% too narrow, by our tests."], "caution": "Some of these results are doubtful; see the notes after them.", "values": {"mean_surface_energy_J_per_m2": 0.98, "ionisation_energy_eV": [6.51, 6.52], "electron_affinity_eV": [2.3, 2.32], "ionisation_energy_hse06_eV": [7.38, 7.38], "electron_affinity_hse06_eV": [1.83, 1.83], "filled_surface_states_above_valence_top_eV": 0.15, "empty_surface_states_below_conduction_bottom_eV": 0.21, "mean_tensile_surface_stress_averaged_over_directions_N_per_m": -1.3, "outer_atoms_move_out_from_slab_middle_A": [{"Zn": -0.82}, {"Zn": -0.8}]}, "structure": {"cell": {"a": 9.8, "b": 9.204, "c": 5.294, "beta": 111.73}, "sites": [["Zn", "4e", 0, 0.109, 0.25], ["Zn", "4e", 0, 0.7661, 0.25], ["Si", "8f", 0.1976, 0.4154, 0.2334], ["O", "8f", 0.1207, 0.2606, 0.1253], ["O", "8f", 0.1231, 0.0865, 0.644], ["O", "8f", 0.1448, 0.4735, 0.4737]], "relaxed_in": "r²SCAN", "starting_structure": "a calculated one from the Materials Project", "slab": {"atoms": 100, "thickness_A": 22.8, "surface_cell": {"a": 5.29, "b": 9.2, "gamma": 90.0}}}, "ground_state": {"method": "r²SCAN", "program": "dft", "energy_above_hull_meV_per_atom": 28, "magnetic_order": "none"}, "notes_on_the_results": {"notes": ["Relaxing moves Zn atoms by up to 1.6 Å, so the values are of a face that has rearranged, and may no longer end as it was cut.", "The remaining notes are on the crystal's structure and ground state.", "The crystal's relaxation began in space group P2_1/c with 40 atoms in the primitive cell, and ended within 0.03 Å of the higher symmetry of space group C2/c."]}, "run_times": {"this_property": ["The learned potential PET-OMat, first guess at the structure, which DFT may not use (20 atoms): 13 s on 4 vCPUs (Intel Xeon).", "The learned potential PET-OMat, screening and relaxations of candidate slabs, 3 runs (at most 128 atoms): from 2.5 min (1 face) to 11 min (13 faces) on 16 vCPUs, summing to 17 min.", "r²SCAN relaxation in a fixed cell, 8 runs (cell with vacuum): from 19 s (40 atoms, 12 k-points, 6 steps) to 44 s (100 atoms, 8 k-points, 6 steps) on 16 vCPUs (AMD EPYC), summing to 4.1 min.", "r²SCAN single point, 11 runs (cell with vacuum): from 9 s (40 atoms, 12 k-points) to 41 s (100 atoms, 12 k-points) on 16 vCPUs (AMD EPYC), summing to 4.0 min.", "r²SCAN single point, 5 runs: from 12 s (20 atoms, 48 k-points) to 23 s (40 atoms, 6 k-points, cell with vacuum) on 4 vCPUs, summing to 91 s.", "r²SCAN single point with band energies, 4 runs (12 k-points, cell with vacuum): from 34 s (60 atoms, bands at 29 k-points) to 92 s (100 atoms, bands at 18 k-points) on 16 vCPUs (AMD EPYC), summing to 4.1 min.", "r²SCAN single point with band energies, 2 runs (20 atoms, bands at 1 k-point): 10 s (24 k-points) and 11 s (36 k-points) on 4 vCPUs (Intel Xeon).", "HSE06 single point with band energies (20 atoms, 24 k-points, bands at 1 k-point): 16 s on 16 vCPUs (AMD EPYC).", "HSE06 single point, 4 runs (6 k-points, cell with vacuum): from 36 s (40 atoms) to 72 s (60 atoms) on 16 vCPUs (AMD EPYC), summing to 3.6 min.", "Together these used 8.9 vCPU-hours.", "These runs were for 4 cuts of its faces together."]}}